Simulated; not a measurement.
{"material": "amorphous Si₈₀B₂₀ oxynitride with 80% N", "nominal_atomic_percent": {"B": 8.48, "N": 46.06, "O": 11.52, "Si": 33.94}, "how_its_cells_were_made": "The learned potential PET-MAD-S 1.6 cooled 6 melts of about 99 atoms (starting temperature 3800 to 4300 K) at 110 to 120 K/ps, with its pressure corrected to DFT's, to 45% of their starting temperature, and then to 300 K in a few ps. VASP, in r²SCAN+rVV10 without spin, then relaxed each glass's atoms and volume at 0 K. Springs kept the hot anions from pairing. So fast a quench leaves more disorder than a real glass has, and the composition may really crystallise or unmix.", "cell": "Number 5 of 6. One cell's values scatter about the glass's.", "atoms_in_the_cell": {"B": 8, "N": 46, "O": 11, "Si": 34}, "structure": {"method": "A learned potential's quench, last relaxed in r²SCAN+rVV10 by our DFT code.", "cubic_cell_side_angstrom": 10.305, "positions_angstrom": {"B": [[1.34, 2.26, 4.82], [8.94, 0.79, 10.26], [9.01, 9.91, 2.11], [9.45, 6.3, 5.21], [6.91, 8.32, 1.91], [2.46, 6.05, 7.66], [4.63, 3.17, 6.01], [3.87, 4.67, 9.56]], "N": [[1.46, 5.12, 7.19], [0.03, 10.09, 2.73], [6.53, 2.42, 0.4], [3.99, 4.84, 3.09], [1.82, 3.34, 5.61], [9.72, 6.14, 1.75], [1.88, 2.37, 8.55], [6.16, 7.78, 0.67], [7.43, 5.07, 0.15], [3.28, 10.21, 7.36], [8.36, 8.64, 1.86], [0.04, 7.22, 5.94], [5.81, 7.99, 5.71], [4.14, 10.04, 4.46], [8.31, 7.12, 4.91], [7.99, 2.41, 5.19], [2.56, 9.51, 1.93], [2.71, 7.36, 7.02], [7.99, 0.95, 7.48], [0.94, 9.07, 7.92], [6.08, 9.25, 8.6], [6.63, 0.39, 5.07], [8.93, 9.84, 9.55], [1.54, 4.23, 2.37], [1.12, 1.97, 1.36], [8.96, 3.45, 1.86], [3.4, 8.55, 9.72], [8.58, 0.79, 1.33], [4.76, 4.65, 6.23], [6.22, 6.54, 8.23], [2.25, 6.64, 1.59], [6.35, 8.4, 3.28], [9.49, 1.99, 9.57], [8.02, 8.55, 7.22], [9.91, 2.94, 6.93], [3.46, 5.65, 8.61], [2.1, 6.13, 4.62], [0.11, 2.46, 4.05], [9.43, 9.95, 5.34], [1.7, 8.79, 4.54], [1.81, 0.95, 4.91], [9.84, 4.94, 5.0], [4.02, 2.05, 6.62], [5.15, 4.18, 9.07], [5.2, 2.96, 4.68], [0.6, 8.22, 0.33]], "O": [[8.55, 7.23, 9.86], [6.73, 1.93, 2.84], [7.59, 3.47, 8.33], [1.11, 0.25, 10.17], [4.04, 2.33, 1.75], [4.21, 1.56, 9.49], [3.81, 7.63, 3.37], [3.22, 4.34, 0.4], [5.26, 10.28, 0.81], [0.23, 4.65, 0.04], [6.3, 5.63, 4.1]], "Si": [[3.38, 1.47, 8.12], [5.01, 1.58, 0.6], [6.72, 7.15, 4.45], [7.74, 9.8, 8.33], [2.97, 6.25, 3.15], [5.71, 9.35, 4.6], [6.38, 8.02, 7.34], [1.68, 7.49, 5.62], [9.41, 3.3, 5.26], [0.57, 10.08, 4.41], [7.01, 6.67, 9.87], [5.06, 4.65, 4.44], [8.76, 2.37, 8.05], [6.53, 1.98, 4.42], [8.14, 0.75, 5.8], [4.98, 5.36, 7.81], [0.87, 1.97, 9.92], [1.26, 4.95, 5.43], [1.25, 3.4, 7.28], [9.0, 4.84, 0.85], [0.28, 3.02, 2.46], [9.08, 8.34, 5.94], [2.31, 8.17, 0.77], [1.25, 0.28, 1.61], [5.15, 8.97, 10.08], [3.25, 3.77, 1.93], [9.41, 7.6, 0.93], [6.66, 3.74, 9.64], [0.99, 5.5, 1.33], [7.75, 2.23, 1.65], [2.59, 8.77, 8.04], [0.22, 9.28, 9.32], [3.07, 9.06, 3.53], [3.35, 0.6, 5.76]]}}, "density": {"method": "The volume that VASP's r²SCAN+rVV10 gave after the learned potential's quench.", "known_error": "It was 4% from the measured density (root mean square) in 45 oxide glasses and dense films.", "g_per_cm3": 2.83}, "thermal_conductivity": {"method": "Calculated by the harmonic theory of Allen and Feldman, in r²SCAN+rVV10 without spin, by our plane-wave PAW DFT code. That relaxed the cell's atoms again at its volume, to 0.003 eV/Å, and found its force constants by perturbation theory, at 500 eV and Γ. They were interpolated to 4×4×4 wavevectors, with the long-ranged forces of the Born charges. A mode's diffusivity sums its couplings to the others by the heat flux, and we gave that sum's delta function a Gaussian's standard deviation of 2 meV, which is four spacings of the lower half of the modes. The modes have Bose–Einstein statistics, and the structure is frozen at every temperature. Anharmonicity, the long free paths of sound waves, any electrons' heat and a film's interfaces are left out.", "known_error": "It usually reads low, and it failed its check on films. For about 55 bulk oxide glasses at room temperature, it gave a median 0.8 of the measured value, and 0.65 to 1.1 for eight in ten. About a quarter of those were measured as diffusivities, which we multiplied by our own heat capacities. For 19 oxide and nitride films the median was 0.8 too, but that range was 0.5 to 1.6, and it predicted the changes between one laboratory's films no better than assuming none. In–Zn and In–Ga–Zn oxides read 0.45 to 0.75, and no oxide of Hf or Zr could be checked. Other temperatures are nearly unchecked, and the cold values can be much lower still, as Si₃N₄'s was at 100 K.", "cautions": ["Some of these results are doubtful; see the notes after them."], "at_300_k_w_per_m_k": 1.31, "along_x_y_and_z_at_300_k_w_per_m_k": [1.22, 1.49, 1.21], "by_temperature_w_per_m_k": {"100 K": 0.455, "150 K": 0.75, "200 K": 0.986, "250 K": 1.17, "300 K": 1.31, "400 K": 1.5, "500 K": 1.61, "600 K": 1.69}, "notes_on_the_results": {"cautions": ["In this cell, halving or doubling the Gaussian changes the value at 100 K by 14%."]}}, "dielectric_response": {"method": "Perturbation theory in r²SCAN+rVV10 by our DFT code, on a shifted 2×2×2 mesh, with the ions' part from the harmonic modes at Γ. One soft mode can dominate that part in a cell.", "known_error": "These weren't themselves checked against measurements. In 356 oxide cells both constants were a median 2% above those of a method in VASP, whose static constant erred by about 25% against measured oxides. That one was 1.6 to 1.8 times too high for five of nine films with much La or Zr, and only 0.4 to 0.6 of the four highest measured constants, those of Nb₂O₅, SrTa₂O₆, LaLuO₃ and a bismuth borate.", "electronic_dielectric_constant": 3.64, "static_dielectric_constant": 6.78, "mean_born_charges_e": {"B": 2.1, "N": -2.3, "O": -1.99, "Si": 3.27}}, "run_times": ["r²SCAN+rVV10 relaxation, perturbation theory with a field and Allen–Feldman sums in our DFT code (99 atoms): 374 s on 16 vCPUs (AMD EPYC)."]}